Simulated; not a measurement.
{"formula": "Ce4N2S3", "space_group": "C2/m", "property": "relaxed structure and formation energy", "method": {"name": "r²SCAN", "program": "dft", "known_error": "On compounds other than oxides and halides in our tests, it missed measured formation enthalpies by 0.06 eV per atom and volumes by 1.6% on average. Its competing phases and elements may have used any of our builds. Put on one zero, their energies agreed within 0.13 meV per atom in nine of ten, but about one magnetic run in fifty ended in another state."}, "notes": ["A learned potential took the relaxation's first steps, and DFT finished it. No distortion of lower symmetry was looked for, except any that an order of spins or orbitals brings, so the crystal may be unstable against one.", "The hull is built from a list of measured and predicted phases of these elements, in the same method. Most of those were relaxed by a learned potential and then loosely by DFT, which in a few left the potential's cell as it was.", "The states at the Fermi level are averaged over about 0.1 eV.", "A label such as Ce1 counts that element's sites, in the structure's order.", "The formation energy is relative to fcc Ce, N₂ molecules and orthorhombic S₈.", "r²SCAN leaves the 4f electron of trivalent Ce at the Fermi level, which can make an insulator a metal. A partly filled 4f shell has several states in r²SCAN, and a calculation can end in one that is up to 0.1 eV per atom above the lowest.", "r²SCAN can give a metal moments that are too large, or that the real one lacks, and can choose the wrong order.", "The moment on Ce is the spin alone, without the orbital moment, which opposes the spin and is usually larger."], "caution": "Some of these results are doubtful; see the notes after them.", "values": {"formation_energy_eV_per_atom": -2.164, "energy_above_hull_meV_per_atom": 0, "cohesive_energy_eV_per_atom": 5.98, "band_gap_eV": 0.0, "states_at_fermi_level_per_eV_per_atom": 0.65, "unenhanced_sommerfeld_coefficient_mJ_per_K2_per_mol_of_atoms": 1.54, "density_g_per_cm3": 5.31, "volume_Å3_per_atom": 23.79, "magnetic_order": "ferromagnetic", "kind_of_order_is_decided_in_this_method": false, "net_moment_μB_per_formula_unit": 3.85, "dimensions_of_bonding": 3, "is_polar": false, "nearest_neighbours_Å": {"Ce–N": 2.24, "Ce–S": 2.88}, "neighbours": {"Ce1": "3 N (1 at 2.31 and 2 at 2.44 Å) and 3 S (1 at 2.98 and 2 at 3.04 Å)", "Ce2": "1 N at 2.24 Å and 5 S (2 at 2.88, 2 at 2.91 and 1 at 3.11 Å) [CeNS₅ octahedron, uneven bonds, angles 84 to 103°]", "N": "4 Ce (1 at 2.24, 1 at 2.31 and 2 at 2.44 Å)", "S1": "6 Ce (4 at 2.91 and 2 at 2.98 Å)", "S2": "5 Ce (2 at 2.88, 2 at 3.04 and 1 at 3.11 Å)"}, "shortest_distances_of_other_pairs_Å": {"Ce–Ce": 3.61}, "lowest_mixture_of_other_formulas": [{"formula": "Ce3NS3", "space_group": "Pnma", "share_of_atoms": 0.778, "formation_energy_eV_per_atom": -2.281, "structure_is_from": "the Materials Project"}, {"formula": "CeN", "space_group": "Fm-3m", "share_of_atoms": 0.222, "formation_energy_eV_per_atom": -1.7, "structure_is_from": "the Materials Project"}], "energy_above_that_mixture_meV_per_atom": -13}, "structure": {"cell": {"a": 13.535, "b": 4.002, "c": 10.437, "beta": 130.76}, "sites": [["Ce", "4i", 0.2511, 0, 0.3571], ["Ce", "4i", 0.4355, 0, 0.1379], ["N", "4i", 0.3497, 0, 0.6392], ["S", "2a", 0, 0, 0], ["S", "4i", 0.1645, 0, 0.7739]], "relaxed_in": "r²SCAN", "before_relaxation": {"source": "a calculated one, made by putting other elements into a structure from the Materials Project or the Crystallography Open Database and relaxing it with the learned potential PET-OMat", "space_group": "C2/m", "cell": {"a": 13.379, "b": 3.943, "c": 10.184, "beta": 130.36}, "sites": [["Ce", "4i", 0.2463, 0, 0.3489], ["Ce", "4i", 0.4337, 0, 0.136], ["N", "4i", 0.3499, 0, 0.6366], ["S", "2a", 0, 0, 0], ["S", "4i", 0.1676, 0, 0.7749]]}}, "notes_on_the_results": {"notes": ["Through its 3 N and 3 S, Ce1 shares edges with 9 Ce, and corners with 4 Ce (Ce–N/S–Ce 127 to 180°). Through its 1 N and 5 S, Ce2 shares edges with 10 Ce, and corners with 5 Ce (Ce–N/S–Ce 127 to 180°).", "Another structure of this formula, one built by analogy with a form of La₄N₂S₃, in space group Pnnm, lies 2 meV per atom below the crystal, which counts as a tie, and its volume is about 5% smaller.", "The relaxed crystal is itself among the listed phases, one built by analogy with a form of Sm₄N₂S₃.", "The magnetic order is undecided, since the lowest states are too close to rank with confidence."]}, "run_times": {"relaxation_and_ground_state": ["The learned potential PET-MAD, first guess at the structure, which DFT may not use (9 atoms): 12 s on 4 vCPUs (AMD EPYC).", "r²SCAN single point (9 atoms, 48 k-points, spin-polarised): 2.6 min on 4 vCPUs (Intel Xeon).", "r²SCAN single point, 14 runs (spin-polarised): from 59 s (9 atoms, 225 k-points, light settings) to 12 min (18 atoms, 120 k-points, light settings) on 16 vCPUs, summing to 47 min.", "r²SCAN relaxation, 6 runs (spin-polarised): from 2.8 min (9 atoms, 200 k-points, 9 steps) to 14 min (9 atoms, 480 k-points, 7 steps) on 16 vCPUs, summing to 49 min.", "r²SCAN single point (9 atoms, 225 k-points, light settings): 27 s on 4 vCPUs (Intel Xeon).", "r²SCAN single point, 21 runs (spin-polarised): from 9 s (9 atoms, 240 k-points, light settings) to 61 s (18 atoms, 240 k-points) on 16 vCPUs, summing to 10 min.", "r²SCAN single point, with its SCF unconverged (18 atoms, 120 k-points, spin-polarised, light settings): 5.5 min on 16 vCPUs (Intel Xeon).", "r²SCAN relaxation (18 atoms, 240 k-points, spin-polarised, 6 steps): 1.8 min on 16 vCPUs (AMD EPYC).", "r²SCAN single point with band energies, 3 runs (9 atoms, 480 k-points, spin-polarised): from 2.5 min (bands at 36 k-points) to 2.9 min (bands at 320 k-points) on 16 vCPUs (AMD EPYC), summing to 8.1 min.", "Together these used 33 vCPU-hours."]}}